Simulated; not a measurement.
{"formula": "CoCu7", "space_group": "Fm-3m", "property": "electric field gradients and quadrupole couplings", "method": {"name": "r²SCAN", "program": "dft", "known_error": "In our tests on 74 crystals, none a known magnet or with a U, 83 quadrupole couplings lay typically 10% from the measured ones, but small ones can be far off, and in four salts with nearly degenerate d orbitals Fe's Mössbauer splittings were mostly 1.6 to 3 times too large."}, "notes": ["The gradients are for atoms at rest. Vzz is the tensor's principal value of largest size. A coupling is the size of eQVzz/h, for the isotope's tabulated quadrupole moment Q (Stone, IAEA, INDC(NDS)-0833, 2021). A site's number counts its element's sites in the structure's order.", "The remaining notes are on the crystal's structure and ground state.", "r²SCAN puts the magnetic metals Cr, Fe and Co too low in energy beside many of their compounds, so one that has been made can seem unstable, most of all where that element is among its competing phases.", "r²SCAN can give a metal moments that are too large, or that the real one lacks, and can choose the wrong order."], "caution": "Some of these results are doubtful; see the notes after them.", "values": {"sites": {"Co": {"Vzz_1e21_V_per_m2": 0.21, "asymmetry": 0.0, "isotope": "59Co", "quadrupole_coupling_size_MHz": 2.09, "highest_NQR_line_MHz": 0.448}, "Cu1": {"Vzz_1e21_V_per_m2": 0.07, "asymmetry": 0.0, "Vzz_axis": "along ⟨100⟩", "isotope": "63Cu", "quadrupole_coupling_size_MHz": 0.362, "highest_NQR_line_MHz": 0.181}, "Cu2": {"Vzz_1e21_V_per_m2": 0.49, "asymmetry": 0.88, "isotope": "63Cu", "quadrupole_coupling_size_MHz": 2.62, "highest_NQR_line_MHz": 1.47}}}, "structure": {"cell": {"a": 7.167}, "sites": [["Co", "4a", 0, 0, 0], ["Cu", "4b", 0.5, 0.5, 0.5], ["Cu", "24d", 0, 0.25, 0.25]], "relaxed_in": "r²SCAN", "starting_structure": "a calculated one from the Alexandria database"}, "ground_state": {"method": "r²SCAN", "program": "dft", "energy_above_hull_meV_per_atom": 66, "magnetic_order": "antiferromagnetic"}, "notes_on_the_results": {"notes": ["At Cu1, a coarser mesh of k-points changes the gradient by 50%.", "At Cu2, a coarser mesh of k-points changes the gradient by 10%.", "By Löwdin's projections, Cu1's d orbitals hold 9.80 electrons, and dxy + dx²−y² − (dxz + dyz)/2 − dz² is 0.00, with z along the axis of Vzz; Cu2's d orbitals hold 9.79 electrons, and dxy + dx²−y² − (dxz + dyz)/2 − dz² is −0.01, with z along the axis of Vzz. These counts move charge from anions to cations, so they compare only between sites with like neighbours, and to about 0.03 electron. A positive imbalance makes Vzz more positive, but uneven p orbitals, which aren't counted, often outweigh it.", "The structure's symmetry would allow no gradient at Cu1, but the magnetic order, or a distortion too slight to be shown, breaks that symmetry.", "At Co, a coarser mesh of k-points may change the gradient by up to a quarter, or by 0.04 × 10²¹ V/m² where it is small.", "The gradients are those of the magnetic state, whose order, uneven filling of the orbitals or slight distortion can give a site a gradient or an asymmetry that the structure's symmetry forbids. Where it makes a site's atoms differ, the largest is given. Vzz runs from −0.48 to +0.49 at Cu2. An NQR line leaves out the hyperfine field of that order, which would split it.", "Where the asymmetry is near 1, Vzz's sign and axis say little."]}, "run_times": {"this_property": ["r²SCAN single point with electric field gradients, 2 runs (16 atoms, spin-polarised): 27 s (490 k-points) and 50 s (972 k-points) on 16 vCPUs (Intel Xeon).", "r²SCAN single point (16 atoms, 512 k-points, spin-polarised): 19 s on 16 vCPUs (AMD EPYC).", "Together these used 26 vCPU-minutes."]}}